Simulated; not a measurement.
{"formula": "VSbO4", "space_group": "Pnna", "property": "electric field gradients and quadrupole couplings", "method": {"name": "r²SCAN", "program": "dft", "known_error": "In our tests on 74 crystals, 83 quadrupole couplings of various elements lay typically 10% from the measured ones, and within 25% four times in five, though small ones can be far off."}, "notes": ["The gradients are for atoms at rest. Vzz is the tensor's principal value of largest size. A coupling is the size of eQVzz/h, for the isotope's tabulated quadrupole moment Q (Stone, IAEA, INDC(NDS)-0833, 2021). A site's number counts its element's sites in the structure's order.", "Spin–orbit coupling is left out, which can move the gradients at and beside Sb. In our tests it moved some heavy elements' by next to nothing, and Bi's in Bi₂Se₃ by over half.", "The remaining notes are on the crystal's structure and ground state.", "The gap in r²SCAN is typically 20 to 30% too narrow, by our tests."], "caution": "The crystal's structure or ground state is in some doubt; see the notes after the results.", "values": {"sites": {"V": {"Vzz_1e21_V_per_m2": -3.75, "asymmetry": 0.06, "isotope": "51V", "quadrupole_coupling_size_MHz": 4.72, "highest_NQR_line_MHz": 1.01}, "Sb": {"Vzz_1e21_V_per_m2": -32.3, "asymmetry": 0.3, "Vzz_axis": "along c", "isotope": "121Sb", "quadrupole_coupling_size_MHz": 424, "highest_NQR_line_MHz": 125}, "O1": {"Vzz_1e21_V_per_m2": -8.05, "asymmetry": 0.62, "isotope": "17O", "quadrupole_coupling_size_MHz": 4.98, "highest_NQR_line_MHz": 1.4}, "O2": {"Vzz_1e21_V_per_m2": -2.89, "asymmetry": 0.43, "isotope": "17O", "quadrupole_coupling_size_MHz": 1.79, "highest_NQR_line_MHz": 0.519}}}, "structure": {"cell": {"a": 5.531, "b": 11.317, "c": 4.79}, "sites": [["V", "4d", 0.1555, 0.25, 0.25], ["Sb", "4c", 0.25, 0, 0.7019], ["O", "8e", 0.0789, 0.0986, 0.4105], ["O", "8e", 0.1602, 0.7021, 0.4982]], "relaxed_in": "r²SCAN", "starting_structure": "a guess, made by putting other elements into another crystal's structure, and relaxing or resizing it with learned potentials"}, "ground_state": {"method": "r²SCAN", "program": "dft", "energy_above_hull_meV_per_atom": 22, "magnetic_order": "none"}, "notes_on_the_results": {"notes": ["By Löwdin's projections, Sb's p orbital along the axis of Vzz holds 0.78 electrons, and the two across it 0.51 each on average. These counts move charge from anions to cations, so they compare only between sites with like neighbours, and to about 0.03 electron. In our tests such counts followed large changes of a gradient, but not always those of about 10%.", "The remaining notes are on the crystal's structure and ground state.", "The crystal lies 22 meV per atom above another structure of this formula, one from the Materials Project in space group I4_1md."]}, "run_times": {"this_property": ["r²SCAN single point with electric field gradients (24 atoms, 144 k-points): 9 s on 16 vCPUs (AMD EPYC).", "r²SCAN single point (24 atoms, 144 k-points): 13 s on 16 vCPUs (AMD EPYC).", "Together these used 5.9 vCPU-minutes."]}}